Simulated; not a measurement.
{"formula": "SrNi2Cu4", "space_group": "I4/mmm", "property": "orbital make-up of the electronic states", "method": {"name": "r²SCAN, with Löwdin's projections of the states", "program": "our DFT code", "known_error": "In our tests on 61 crystals, our DFT code and VASP agreed within 0.05 eV on a centre and 1 point on a share nine times in ten, but another choice of orbitals often changes a share by 10 to 60% of itself, and typically moves a centre by 0.1 eV, or by 0.3 for an early metal's d and 0.7 for a metal's p."}, "notes": ["Our DFT code projects the states on free atoms' orbitals, made orthogonal by Löwdin's method, and our own script averages over energy, so counts and shares are approximate.", "A shell's centre is the mean energy of the middle 80% of its filled states, over all its element's atoms, and its marks are the means around their 10% and 90% points. Its count includes its share of the bonds, so a formally empty shell has one too.", "Energies are from the Fermi level, and states are counted down to −12 eV. A shell may have gaps between its marks, so its centre is a mean and needn't be a level. Weight in a distant band can pull a mark far out, and the centre too.", "Densities of states are of both spins, and are converged to about 5%, except beside narrow peaks and in dips. Those at the Fermi level are averaged over about 0.1 eV, so beside a steep edge they take in its tail.", "The rest of the states lies in shells that aren't named, such as most elements' outer s, or in no orbital, as between the atoms. Most metals' empty p shells aren't projected on, so their neighbours' counts and shares take in part of that weight.", "The empty d shell of Sr is projected on for the shares, and not for the counts.", "The d shell of Sr is wide enough to take in part of the neighbours' states, so its weight at the Fermi level can be too high."], "structure": {"cell": {"a": 6.329, "c": 4.901}, "sites": [["Sr", "2a", 0, 0, 0], ["Ni", "4d", 0, 0.5, 0.25], ["Cu", "8h", 0.3061, 0.3061, 0]], "relaxed_in": "r²SCAN", "starting_structure": "a calculated one from the Alexandria database"}, "values": {"filled_shells": {"Ni 3d": {"electrons_per_atom": 9.0, "centre_eV": -1.31, "lower_mark_eV": -3.1, "upper_mark_eV": -0.3}, "Cu 3d": {"electrons_per_atom": 9.8, "centre_eV": -2.91, "lower_mark_eV": -3.9, "upper_mark_eV": -1.7}}, "states_at_the_fermi_level_per_eV_per_atom": 0.54, "mean_states_per_eV_per_atom_in_ranges_from_the_fermi_level": {"−1.5 to 0 eV": 1.48, "−0.3 to 0 eV": 0.95, "0 to 0.3 eV": 0.34, "0 to 1.5 eV": 0.42}, "shares_at_the_fermi_level_percent": {"Ni 3d": 54, "Cu 3d": 12, "Sr 4d": 11, "the rest": 23}, "states_at_the_fermi_level_per_eV_per_atom_of_its_element": {"Sr 4d": 0.41, "Ni 3d": 1.03, "Cu 3d": 0.11}}, "ground_state": {"method": "r²SCAN", "program": "our DFT code", "energy_above_hull_meV_per_atom": 128, "magnetic_order": "none"}, "notes_on_the_results": {"notes": ["Within 1.5 eV of the Fermi level the density of states, per eV and atom and averaged over about 0.1 eV, is highest (2.12) at −0.80 eV. Within 1.5 eV of the Fermi level it is lowest (0.27) at +0.30 eV."]}, "run_times": {"this_property": ["Our DFT code, r²SCAN single point with density of states, 2 runs (7 atoms, 9×9×9 k-mesh, 17×17×17 k-mesh for the density of states): 11 to 30 s each on 16 vCPUs.", "Of these, the runs added for the analysis of the shells (methods run: r²SCAN) used 8.0 vCPU-minutes.", "Of these, the runs added for the analysis of the Fermi level (methods run: r²SCAN) used 2.9 vCPU-minutes.", "A calculation may also rest on runs that weren't added for it."]}}